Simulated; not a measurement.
{"reaction": "MoO2(NEtMe)2 → MoO2(NEtMe) + NEtMe", "what": "Loss of NEtMe from bis(ethylmethylamido)dioxomolybdenum as a radical, in the gas", "ligands": {"NEtMe": "ethylmethylamido"}, "about": "Each species is calculated as one uncharged molecule in vacuum, in its lowest form found, whatever its form in a real solid, liquid or vapour. Molecules are chosen to fill series, and some have never been made.", "series": ["Loss of NEtMe from MO2(NEtMe)2 as a radical, in the gas", "Loss of X from MoO2X2 as a radical, in the gas"], "method": {"program": "The DFT code, in Gaussian basis sets, with all electrons and scalar relativity (X2C).", "structures": "Shapes, conformers and spins were searched with the learned potential OrbMol-v2. The lowest few of each spin were then relaxed in PBE0-D3(BJ), which also gave the harmonic vibrations. That used x2c-TZVPPall on C and H, and the energies' basis on other atoms.", "energies": "Single points on those structures, each with a search for lower electronic states, in x2c-TZVPPall (quadruple zeta from K on) with added diffuse functions, and with no counterpoise correction. Open shells are unrestricted, and so is a singlet where that lowers it. Each species has the spin that is lowest in ωB97M-V, which is the main method. ωB97M(2) is a double hybrid. Its second-order term can fail badly for a partly filled d shell, above all in the first row.", "CCSD(T)": "On restricted Hartree–Fock orbitals, in x2c-TZVPPall, plus MP2's change on going to x2c-QZVPPall with added diffuse functions. Hf to Hg instead have cc-pwCVTZ-PP and cc-pwCVQZ-PP, with core potentials. The valence is correlated, with any shells just under it, and the rest is frozen. It isn't extrapolated to a complete basis.", "thermal_terms": "An ideal gas at 1 bar, of rigid rotors with PBE0-D3(BJ)'s unscaled harmonic vibrations. The entropy of modes under about 100 cm⁻¹ is damped by Grimme's formula. Only one conformer counts, so entropies and free energies of floppy molecules are rough. All the methods share these terms, and the spin–orbit shift.", "charges_and_bond_orders": "Intrinsic charges and spin populations come from the DFT code's own form of intrinsic atomic orbitals, and bond orders are Wiberg–Mayer indices in similar orbitals.", "spin_orbit_coupling": "Its shift is that of self-consistent two-component PBE0, in a triple-zeta basis with spin–orbit core potentials on heavy atoms. A light degenerate radical has its first-order lowering instead, and a free F, Cl or Br atom has its hydride's shift plus that lowering (an atom's from the DFT code's built-in PBE atom)."}, "check_against_measurements": "This reaction counts as unchecked, as the check had too few cases like it. On 30 measured transition metals' bond enthalpies (nearly all to F, Cl or methyl, and none of them to Zr or Hf), ωB97M-V is off by a mean of 18 kJ/mol (4.8%), and passes the marks that were set beforehand.", "check_of_the_search": "Of 139 random reactions that were searched again, with 2.5 times the effort and other random starts, 0 of 263 species and 2 of 32 saddles came out over 4 kJ/mol lower. The largest fall in a barrier was 41 kJ/mol (13%). The reaction enthalpies moved by a mean of 0.1 kJ/mol (0.04%). That leaves out 1 whose repeat hadn't ended.", "products_less_reactants": {"enthalpy_at_298_K_kJ_per_mol": {"ωB97M-V": 313.3, "PBE0-D3(BJ)": 316.7, "r²SCAN-D4": 314.1, "ωB97M(2)": 330.1, "CCSD(T)": 327.2}, "agreement": "The 5 values agree on its sign. They span 17 kJ/mol, or 5% of ωB97M-V's.", "its_parts_kJ_per_mol": {"ωB97M-V electronic energy": 325.9, "spin–orbit shift": -0.1, "PBE0-D3(BJ) zero-point energy": -13.8, "heating to 298 K": 1.3}, "PBE0-D3(BJ)_entropy_at_298_K_J_per_mol_K": 202, "ωB97M-V_Gibbs_energy_at_1_bar_kJ_per_mol": {"298 K": 253, "500 K": 211, "700 K": 170}, "D3(BJ)_dispersion's_part_of_PBE0's_value_kJ_per_mol": 21.5}, "the_broken_bond_in_PBE0-D3(BJ)": {"ligand": "NEtMe", "distances_Å": {"Mo–N": 1.933}, "bond_order": 0.92, "relaxed_force_constant_N_per_m": 375, "ligand's_intrinsic_charge_e": -0.22, "ligand's_Bader_charge_e": -0.37, "electronic_energy_to_part_the_unrelaxed_fragments_kJ_per_mol": 359, "their_relaxation_afterwards_kJ_per_mol": {"the rest": -21, "the ligand": -9}}, "ceilings_on_the_rate": {"method": "A rough ceiling, as no path was searched: the equilibrium constant, times the rate at which the two products would rejoin if every collision of hard spheres 5 Å across did so, and at most kT/h. A barrier to rejoining, a change of spin or the need to line up makes the real rate lower, perhaps by powers of ten. It's the forward rate alone, in the high-pressure limit, so a small molecule at a reactor's pressure can be far slower, and a surface far faster. The rates aren't checked against measurements, and an error of 10 kJ/mol changes one 8-fold at 300 °C. The methods share their entropies, whose error can be tenfold too, and isn't in the spread.", "200 °C": {"log10_of_the_rate_per_s": {"ωB97M-V": -14.2, "PBE0-D3(BJ)": -14.5, "r²SCAN-D4": -14.2, "ωB97M(2)": -16.0, "CCSD(T)": -15.7}, "spread_across_methods_in_powers_of_ten": 1.9, "in_ωB97M-V": {"set_by": "the products' parting", "ΔH_kJ_per_mol": 312, "log10_of_the_prefactor_of_exp(−ΔH/RT)_per_s": 20.2}}, "300 °C": {"log10_of_the_rate_per_s": {"ωB97M-V": -8.1, "PBE0-D3(BJ)": -8.4, "r²SCAN-D4": -8.2, "ωB97M(2)": -9.7, "CCSD(T)": -9.4}, "spread_across_methods_in_powers_of_ten": 1.5, "in_ωB97M-V": {"set_by": "the products' parting", "ΔH_kJ_per_mol": 311, "log10_of_the_prefactor_of_exp(−ΔH/RT)_per_s": 20.2}}, "400 °C": {"log10_of_the_rate_per_s": {"ωB97M-V": -3.9, "PBE0-D3(BJ)": -4.2, "r²SCAN-D4": -4.0, "ωB97M(2)": -5.2, "CCSD(T)": -5.0}, "spread_across_methods_in_powers_of_ten": 1.3, "in_ωB97M-V": {"set_by": "the products' parting", "ΔH_kJ_per_mol": 309, "log10_of_the_prefactor_of_exp(−ΔH/RT)_per_s": 20.1}}}, "species": [{"species": "MoO2(NEtMe)2", "name": "bis(ethylmethylamido)dioxomolybdenum", "formula": "C6H16MoN2O2", "spin": "singlet", "starts_relaxed": {"by the learned potential": 32, "by DFT, until clearly higher": 3}, "in_PBE0-D3(BJ)": {"bonds_to_the_centre": [{"ligand": "O", "count": 2, "distances_Å": {"Mo–O": 1.692}, "bond_order": 1.72, "relaxed_force_constant_N_per_m": 771, "ligand's_intrinsic_charge_e": -0.62}, {"ligand": "NEtMe", "count": 2, "distances_Å": {"Mo–N": 1.933}, "bond_order": 0.92, "relaxed_force_constant_N_per_m": 375, "ligand's_intrinsic_charge_e": -0.22}], "angles_degrees": {"N–Mo–N": [109], "N–Mo–O": [107, 108], "O–Mo–O": [116]}, "centre's_charge_e": {"intrinsic": 1.66, "Bader": 2.54}, "dipole_moment_D": 4.78, "highest_filled_level_eV": -6.47, "orbital_gap_eV": 5.05, "zero_point_energy_kJ_per_mol": 597.5, "entropy_at_298_K_J_per_mol_K": 523, "strongest_harmonic_infrared_bands_[cm⁻¹,km/mol]": [[913, 100], [990, 219], [1013, 175], [1026, 175], [3003, 249]], "atoms_Å": "Mo 0.000 0.000 0.000; O 1.588 -0.539 0.222; O -0.622 -0.152 -1.564; C 0.116 2.619 2.851; C 0.811 2.427 1.511; N -0.048 1.872 0.481; C -1.039 2.786 -0.041; H 0.816 3.024 3.584; H -0.723 3.312 2.775; H -0.262 1.667 3.228; H 1.671 1.765 1.634; H 1.200 3.390 1.155; H -1.803 3.038 0.704; H -0.561 3.720 -0.361; H -1.541 2.349 -0.904; C -0.427 -2.962 2.552; C -0.641 -1.459 2.493; N -1.134 -0.994 1.207; C -2.525 -1.287 0.947; H -1.353 -3.510 2.371; H 0.307 -3.266 1.804; H -0.056 -3.252 3.537; H 0.305 -0.957 2.709; H -1.346 -1.144 3.275; H -2.722 -2.364 0.982; H -3.172 -0.801 1.689; H -2.810 -0.931 -0.042"}}, {"species": "MoO2(NEtMe)", "name": "(ethylmethylamido)dioxomolybdenum", "formula": "C3H8MoNO2", "spin": "doublet", "⟨S²⟩_in_ωB97M-V": 0.757, "starts_relaxed": {"by the learned potential": 32, "by DFT, until clearly higher": 2}, "in_PBE0-D3(BJ)": {"bonds_to_the_centre": [{"ligand": "O", "count": 2, "distances_Å": {"Mo–O": 1.691}, "bond_order": 1.79, "relaxed_force_constant_N_per_m": 764, "ligand's_intrinsic_charge_e": -0.61}, {"ligand": "NEtMe", "count": 1, "distances_Å": {"Mo–N": 1.932}, "bond_order": 1.02, "relaxed_force_constant_N_per_m": 366, "ligand's_intrinsic_charge_e": -0.17}], "angles_degrees": {"N–Mo–O": [118, 122], "O–Mo–O": [118]}, "centre's_charge_e": {"intrinsic": 1.4, "Bader": 2.14}, "centre's_intrinsic_spin_population": 1.05, "dipole_moment_D": 5.53, "highest_filled_level_eV": -6.53, "orbital_gap_eV": 3.81, "zero_point_energy_kJ_per_mol": 306.0, "entropy_at_298_K_J_per_mol_K": 410, "strongest_harmonic_infrared_bands_[cm⁻¹,km/mol]": [[977, 280], [1018, 143], [1162, 38], [1265, 37], [3017, 61]], "atoms_Å": "Mo 0.000 0.000 0.000; O -1.581 0.394 -0.454; O 0.332 -0.136 1.652; C 2.979 -1.375 0.239; C 2.421 -1.465 -1.162; N 1.142 -0.803 -1.337; C 0.667 -0.892 -2.708; H 3.944 -1.881 0.283; H 2.317 -1.842 0.969; H 3.130 -0.337 0.543; H 3.126 -1.021 -1.876; H 2.309 -2.517 -1.456; H -0.304 -0.410 -2.817; H 1.376 -0.404 -3.385; H 0.571 -1.939 -3.014"}}, {"species": "NEtMe", "name": "ethylmethylaminyl radical", "formula": "C3H8N", "smiles": "CC[N]C", "spin": "doublet", "⟨S²⟩_in_ωB97M-V": 0.754}], "run_times": ["search over shapes, conformers and spins, with the learned potential OrbMol-v2, 3 runs (12 to 27 atoms): 22 to 220 s each on 4 vCPUs (AMD EPYC, Intel Xeon).", "PBE0-D3(BJ) relaxations and vibrations, in the DFT code (27 atoms): 407 s on 16 vCPUs (AMD EPYC).", "single points in four functionals, with PBE0's charges and bond orders, in the DFT code (27 atoms): 115 s on 16 vCPUs (AMD EPYC).", "PBE0-D3(BJ) relaxations and vibrations, in the DFT code (15 atoms): 287 s on 8 vCPUs (AMD EPYC).", "single points in four functionals, with PBE0's charges and bond orders, in the DFT code (15 atoms): 156 s on 8 vCPUs (AMD EPYC).", "PBE0-D3(BJ) relaxations and vibrations, in the DFT code (12 atoms): 32 s on 4 vCPUs (AMD EPYC).", "single points in four functionals, with PBE0's charges and bond orders, in the DFT code (12 atoms): 47 s on 4 vCPUs (AMD EPYC).", "PBE0 single points without and with spin–orbit coupling, in the DFT code (27 atoms): 28 s on 8 vCPUs (AMD EPYC).", "CCSD(T) in a triple-zeta basis, and MP2 in a quadruple-zeta one, in the DFT code (27 atoms): 46 s on one H200.", "PBE0 single points without and with spin–orbit coupling, in the DFT code, 2 runs (12 to 15 atoms): 33 to 112 s each on 4 vCPUs (AMD EPYC).", "CCSD(T) in a triple-zeta basis, and MP2 in a quadruple-zeta one, in the DFT code, in which at least one calculation stopped for want of memory (15 atoms): 190 s on 16 vCPUs (AMD EPYC).", "CCSD(T) in a triple-zeta basis, and MP2 in a quadruple-zeta one, in the DFT code (15 atoms): 540 s on 32 vCPUs (AMD EPYC).", "CCSD(T) in a triple-zeta basis, and MP2 in a quadruple-zeta one, in the DFT code (12 atoms): 94 s on 8 vCPUs (AMD EPYC).", "PBE0-D3(BJ) single points of the two unrelaxed fragments, in the DFT code (15 atoms): 13 s on 8 vCPUs (AMD EPYC)."]}